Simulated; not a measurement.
{"formula": "MgTcF6", "space_group": "P-31c", "property": "relaxed structure and formation energy", "method": {"name": "r²SCAN", "program": "dft", "known_error": "On oxides and halides in our tests, it missed measured formation enthalpies by 0.07 eV per atom and volumes by 1% on average. Its competing phases and elements may have used any of our builds. Put on one zero, their energies agreed within 0.13 meV per atom in nine of ten, but about one magnetic run in fifty ended in another state."}, "notes": ["A learned potential took the relaxation's first steps, and DFT finished it. No distortion of lower symmetry was looked for, except any that an order of spins or orbitals brings, so the crystal may be unstable against one.", "The hull is built from a list of measured and predicted phases of these elements, in the same method. Most of those were relaxed by a learned potential and then loosely by DFT, which in a few left the potential's cell as it was.", "In our tests the cohesive energies of 22 transition metals missed by 0.4 eV per atom on average, and a compound carries its elements' errors in proportion.", "The density takes Tc's mass number as 98.", "The formation energy is relative to hcp Mg, hcp Tc and F₂ molecules.", "Technetium has no stable isotope, so this crystal is radioactive.", "r²SCAN can choose the wrong magnetic order, or give one to a crystal that really has none."], "caution": "Some of these results are doubtful; see the notes after them.", "structure": {"cell": {"a": 4.969, "c": 9.29}, "sites": [["Mg", "2c", "1/3", "2/3", 0.25], ["Tc", "2b", 0, 0, 0], ["F", "12i", 0.0294, 0.3307, 0.1222]], "relaxed_in": "r²SCAN", "before_relaxation": {"source": "a calculated one from the Alexandria database", "space_group": "P-31c", "cell": {"a": 5.094, "c": 9.435}, "sites": [["Mg", "2c", "1/3", "2/3", 0.25], ["Tc", "2b", 0, 0, 0], ["F", "12i", 0.0381, 0.3308, 0.1218]]}}, "values": {"formation_energy_eV_per_atom": -2.992, "energy_above_hull_meV_per_atom": 10, "cohesive_energy_eV_per_atom": 4.65, "band_gap_eV": 2.84, "gap_is_direct": true, "least_direct_gap_eV": 2.84, "density_g_per_cm3": 3.95, "volume_Å3_per_atom": 12.42, "magnetic_order": "antiferromagnetic", "kind_of_order_is_decided_in_this_method": true, "net_moment_μB_per_formula_unit": 0.0, "dimensions_of_bonding": 3, "is_polar": false, "nearest_neighbours_Å": {"Tc–F": 1.94, "Mg–F": 1.99}, "neighbours": {"Mg": "6 F at 1.99 Å [MgF₆ octahedron, angles 87 to 98°]", "Tc": "6 F at 1.94 Å [TcF₆ octahedron]", "F": "1 Tc at 1.94 Å and 1 Mg at 1.99 Å"}, "shortest_distances_of_other_pairs_Å": {"Mg–Tc": 3.69}, "lowest_mixture_of_other_formulas": [{"formula": "TcF4", "space_group": "Fdd2", "share_of_atoms": 0.625, "formation_energy_eV_per_atom": -2.376, "structure_is_from": "our own calculations"}, {"formula": "MgF2", "space_group": "P4_2/mnm", "share_of_atoms": 0.375, "formation_energy_eV_per_atom": -3.835, "structure_is_from": "the Materials Project"}], "energy_above_that_mixture_meV_per_atom": -69}, "notes_on_the_results": {"notes": ["Through its 6 F, Mg shares corners with 6 Tc. Through its 6 F, Tc shares corners with 6 Mg.", "The crystal lies 10 meV per atom above another structure of this formula, one built by analogy with a form of MgMnF₆, in space group R-3. That structure has a formation energy of −3.002 eV per atom and 13.1 Å³ per atom, and is listed with 8 atoms in its primitive cell. On its own mesh of k-points, that structure's gap is 2.8 eV in r²SCAN (a full calculation may find another magnetic order, and a gap that differs by about 1 eV).", "The band gap is direct, at L. The conduction bands are as low at M, to within 0.01 eV.", "Without a U, the gap in r²SCAN of a compound with moments on an open d shell can be several times too narrow."]}, "run_times": {"relaxation_and_ground_state": ["The learned potential PET-MAD, first guess at the structure, which DFT may not use (16 atoms): 16 s on 4 vCPUs (Intel Xeon).", "r²SCAN single point, 7 runs (16 atoms): from 9 s (75 k-points, light settings) to 22 s (96 k-points, spin-polarised, light settings) on 4 vCPUs (Intel Xeon), summing to 96 s.", "r²SCAN single point, 7 runs (spin-polarised): from 6 s (32 atoms, 54 k-points, light settings) to 39 s (64 atoms, 24 k-points, light settings) on 16 vCPUs, summing to 1.7 min.", "r²SCAN relaxation (16 atoms, 75 k-points, spin-polarised, 7 steps): 17 s on 16 vCPUs (Intel Xeon).", "r²SCAN single point with band energies, 2 runs (16 atoms, 256 k-points, spin-polarised): 9 s (bands at 44 k-points) and 14 s (bands at 70 k-points) on 16 vCPUs.", "Together these used 45 vCPU-minutes."]}}